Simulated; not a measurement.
{"formula": "Na3GeTe3", "space_group": "P2_1/c", "property": "orbital make-up of the electronic states", "method": {"name": "r²SCAN+rVV10, with Löwdin's projections of the states", "program": "our DFT code", "known_error": "In our tests on 61 crystals, our DFT code and VASP agreed within 0.05 eV on a centre and 1 point on a share nine times in ten, but another choice of orbitals often changes a share by 10 to 60% of itself, and typically moves a centre by 0.1 eV, or by 0.3 for an early metal's d and 0.7 for a metal's p."}, "notes": ["Our DFT code projects the states on free atoms' orbitals, made orthogonal by Löwdin's method, and our own script averages over energy, so counts and shares are approximate.", "A shell's centre is the mean energy of the middle 80% of its filled states, over all its element's atoms, and its marks are the means around their 10% and 90% points. Its count includes its share of the bonds, so a formally empty shell has one too.", "Energies are from the valence-band top, and states are counted down to −17 eV. A shell may have gaps between its marks, so its centre is a mean and needn't be a level. Weight in a distant band can pull a mark far out, and the centre too.", "The shares of the highest filled and the lowest empty state are means over any states that are degenerate with them. Those within 0.3 eV can differ, since a flatter band nearby can outweigh that state.", "The rest of the states lies in shells that aren't named, such as most elements' outer s, or in no orbital, as between the atoms. Most metals' empty p shells aren't projected on, so their neighbours' counts and shares take in part of that weight.", "These states are calculated without spin–orbit coupling, which would split Te 5p.", "The remaining notes are on the crystal's structure and ground state.", "The gap in r²SCAN+rVV10 is typically 20 to 30% too narrow, by our tests."], "caution": "The crystal's structure or ground state is in some doubt; see the notes after the results.", "values": {"filled_shells": {"Ge 4s": {"electrons_per_atom": 1.4, "centre_eV": -8.82, "lower_mark_eV": -11.8, "upper_mark_eV": -5.0}, "Ge 4p": {"electrons_per_atom": 2.5, "centre_eV": null, "lower_mark_eV": null, "upper_mark_eV": -1.4}, "Te 5s": {"electrons_per_atom": 1.8, "centre_eV": -10.05, "lower_mark_eV": -11.4, "upper_mark_eV": -6.6}, "Te 5p": {"electrons_per_atom": 4.8, "centre_eV": -1.38, "lower_mark_eV": -3.5, "upper_mark_eV": -0.3}}, "shares_within_0.3_eV_of_the_valence_band_top_percent": {"Te 5p": 94, "Ge 4p": 3, "Ge 4s": 1, "the rest": 2}, "shares_within_0.3_eV_of_the_conduction_band_bottom_percent": {"Te 5p": 55, "Ge 4s": 28, "Te 5s": 3, "Ge 4p": 2, "the rest": 12}, "shares_of_the_highest_filled_state_percent": {"Te 5p": 89, "Ge 4p": 6, "Te 5s": 1, "Ge 4s": 1, "the rest": 3}, "shares_of_the_lowest_empty_state_percent": {"Te 5p": 52, "Ge 4s": 29, "Te 5s": 4, "Ge 4p": 2, "the rest": 13}}, "structure": {"cell": {"a": 8.829, "b": 12.828, "c": 8.876, "beta": 119.94}, "sites": [["Na", "4e", 0.0066, 0.1539, 0.0236], ["Na", "4e", 0.232, 0.0606, 0.528], ["Na", "4e", 0.4677, 0.7284, 0.2198], ["Ge", "4e", 0.3471, 0.0096, 0.9647], ["Te", "4e", 0.1586, 0.6244, 0.2282], ["Te", "4e", 0.2501, 0.1987, 0.8641], ["Te", "4e", 0.3413, 0.529, 0.7464]], "relaxed_in": "r²SCAN+rVV10", "starting_structure": "a calculated one from the Materials Project"}, "ground_state": {"method": "r²SCAN+rVV10", "program": "our DFT code", "energy_above_hull_meV_per_atom": 11, "magnetic_order": "none"}, "notes_on_the_results": {"notes": ["Part of Ge 4p lies far down, among the s bands, which pull its lower mark down to −10.2 eV, and can pull its centre too, which comes out at −4.15 eV, so neither is given as a value.", "The remaining notes are on the crystal's structure and ground state.", "Learned potentials relaxed some other structures of this formula and put them higher, and DFT didn't calculate them, so one may still be lower."]}, "run_times": {"this_property": ["Our DFT code, r²SCAN+rVV10 single point with density of states (28 atoms, 48 k-points, 320-point k-mesh for the density of states): 2.5 min on 16 vCPUs (AMD EPYC)."]}}